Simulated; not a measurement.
{"formula": "La2CuSi3", "space_group": "Imm2", "property": "plasma frequency and Fermi velocity", "method": {"name": "r²SCAN", "program": "The DFT code and BoltzTraP2 26.3.1", "known_error": "In our tests on 28 metals, its plasma frequencies missed the measured ones by 13% in the median and were mostly too high, most of all in the magnets Fe and FeSn, at 1.7 and 2.6 times the measured."}, "notes": ["BoltzTraP2 interpolated the bands from 1874 irreducible k-points. The sums over the Fermi surface are at 300 K, without spin–orbit coupling. The plasma frequency is Drude's, unscreened. All electrons are taken to have one mean free path λ, which isn't calculated. Correlations that make electrons heavier are left out.", "These are the figures of the magnetic order that is given, and can change much with that order."], "caution": "The crystal's structure or ground state is in some doubt; see the notes after the results.", "structure": {"cell": {"a": 4.214, "b": 4.295, "c": 14.147}, "sites": [["La", "2a", 0, 0, 0], ["La", "2b", 0, 0.5, 0.2538], ["Cu", "2a", 0, 0, 0.5878], ["Si", "2a", 0, 0, 0.4217], ["Si", "2b", 0, 0.5, 0.6663], ["Si", "2b", 0, 0.5, 0.8342]], "relaxed_in": "r²SCAN", "starting_structure": "a guess, made by putting other elements into another crystal's structure, and relaxing or resizing it with learned potentials"}, "values": {"plasma_frequency_eV": 3.13, "rms_fermi_velocity_1e5_m_per_s": 4.11, "resistivity_times_mean_free_path_1e-16_ohm_m2": 22.8, "lowest_plasma_frequency_eV": 2.7, "highest_plasma_frequency_eV": 3.42, "resistivity_times_mean_free_path_along_best_axis_1e-16_ohm_m2": 19.4, "resistivity_times_mean_free_path_along_worst_axis_1e-16_ohm_m2": 31.6, "spin_polarisation_of_current_percent": -1}, "ground_state": {"method": "r²SCAN", "program": "dft", "energy_above_hull_meV_per_atom": 49, "magnetic_order": "ferromagnetic", "kind_of_order_is_decided_in_this_method": false}, "notes_on_the_results": {"notes": ["The plasma frequency is 3.42 eV along a, 3.22 along b and 2.70 along c, with a root mean square of 3.13.", "The resistivity times λ is 19.4 × 10⁻¹⁶ Ω m² along a, 20.7 along b and 31.6 along c, with a harmonic mean of 22.8.", "The mean plasma frequency is 2.20 eV for the majority spin and 2.22 eV for the minority spin, which add in squares. In these sums the two spins have 0.26 and 0.22 states per eV and atom, with root-mean-square velocities of 3.93 and 4.31 × 10⁵ m/s. With one relaxation time, the current's spin polarisation is 1%, in favour of the minority spin.", "The remaining notes are on the crystal's structure and ground state.", "The crystal lies 49 meV per atom above another structure of this formula, one from Alexandria in space group Fmmm.", "The magnetic order is undecided, since the lowest states are too close to rank with confidence. DFT often gives a metal weak moments that the real one lacks, so this one's may not be real."]}, "run_times": {"this_property": ["r²SCAN single point with band energies, 8 runs (6 atoms, 768 k-points, spin-polarised): from 22 s (bands at 674 k-points) to 63 s (bands at 937 k-points) on 16 vCPUs, summing to 5.6 min.", "BoltzTraP2, band interpolation and Boltzmann transport, 4 runs (6 atoms, 6 bands): from 4 s (110 irreducible k-points) to 20 s (1,874 irreducible k-points) on 4 vCPUs (AMD EPYC), summing to 39 s.", "Together these used 92 vCPU-minutes."]}}